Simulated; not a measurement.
{"step": "SiHCl3* → SiCl3* + H*", "covered_by": "I*, 8 in the cell, or 5.9 a nm²", "face": "C54-TiSi₂(111)", "about": "Part of a network of reactions for the thermal atomic layer deposition of TiSi2 on itself. The slab was cut from the crystal at rev-vdW-DF2's lattice (a = 4.805, b = 8.267, c = 8.541 Å), and is 6.9 Å thick, with its lowest 42% of atoms held and Si outermost. In rev-vdW-DF2 it had the lowest surface energy of 26 endings of 9 low-index faces that aren't polar, each in its smallest cell, at chemical potentials midway between those of the film's equilibria with its two neighbouring solids. In rev-vdW-DF2's tests of this slab with Cl, CO and an adatom, a finer k-mesh than the energies' moved an energy of adsorption by up to 0.01 eV (1.1%), a wider cell (where the site was the same) by 0.006 eV (0.5%), and more held layers by 0.04 eV (3.5%), where the percentages are of those energies' mean size. The film is taken to be this form of the crystal, though it may grow in another, or be amorphous.", "method": "Plane-wave PAW DFT in our DFT code. rev-vdW-DF2 made the structures and vibrations, from starts that learned potentials proposed, and r²SCAN+rVV10, optB88-vdW and RPBE are single points on those structures. optB88-vdW is close kin to rev-vdW-DF2, so their agreement shows little. RPBE has no dispersion, so it binds large fragments too weakly, to the slab and to each other. A star marks what is adsorbed. Energies are electronic, with no zero-point energy unless they say so. PET-MAD ran with D3 dispersion. The slab is Ti24Si48, with its lowest 30 atoms held, in a cell of 1.36 nm² by 25 Å, with a dipole correction. Its k-mesh is 2×2 shifted for structures and 3×3 for energies, which are extrapolated from a Gaussian smearing of 0.2 eV. Each energy had a search for lower electronic states. rev-vdW-DF2's also tested for a magnet, and the other methods have spin only where it found one. In a bond or a structure the slab's atoms are marked (s) and the layer's (l), and z is from the slab's highest atom under the layer alone. Atoms count as bonded within 1.22 times the sum of their covalent radii plus 0.1 Å, and hollows of different stacking aren't told apart. Wavenumbers are with the slab held still, so by the reduced mass the stretch of a bond to one of its atoms is too low, by up to about half where that atom is much the lighter. The layer is held still too, so the stretch of a heavy atom's bond to one of its light atoms can be several times too low. The layer's copies are spectators, and whatever the equation names is added to them. Every structure has that same count, which stay whole on the slab but are arranged anew, and its energy is taken against the layer alone, as its own search arranged it, which needn't be the lowest way. What is added can squeeze the spectators into the rest of a small cell, which can cost more than on a wide face at this coverage. Only a metal atom that is added, bare or in a complex, may bond to spectators, and not if one of its ligands is their like. Any other bond to one counts as another species, and so as another step. Whether such a layer would form, or last at a process's temperature, isn't tested here. Each reactant and product is at its lowest found, in a cell of its own with the whole layer. But SiHCl3* was sought by landing the free molecule, so a lower form may lie behind a barrier. A path may pass through such a form, and the values still count from the given one.", "the_layer_alone_in_rev-vdW-DF2": {"copies_by_their_bonds": {"I to 1 Si and 1 Ti": 6, "I to 1 Si": 2}}, "search": "The learned potential PET-MAD began 18 scans and 40 guesses with the bonds half made, tried tops in 80 further arrangements of the spectators, and refined the lowest. DFT tried 2 of its lowest paths, and a lower one may exist. Moves between sites, of the spectators too, are taken to be faster than the step.", "known_errors": ["Against 15 barriers of small molecules on Ru, Rh, Ir and NiAl, derived from measurements (three are those of functionals that match molecular beams, one of them RPBE), the mean absolute error was 0.41 eV (46% of the mean size) in rev-vdW-DF2, 0.50 (55%) in r²SCAN+rVV10, 0.35 (39%) in optB88-vdW and 0.16 (18%) in RPBE. On average rev-vdW-DF2 put the 7 from the gas 0.56 eV (77%) too low, the 5 splittings on the surface 0.29 eV (31%) too low and the 3 recombinations 0.28 eV (22%) too high. In rev-vdW-DF2, 29 differences between them of over 0.2 eV (0.87 on average) were 58% off, and 86% had the right sign. So rev-vdW-DF2 missed our pass mark (0.2 eV and 25%, with differences under 50% off and 85% right in sign). RPBE met it. Trends between faces are barely tested. No measured case had a halogen, a precursor or a large ligand, or was on Mo or a silicide.", "That check is of clean faces. Among spectators only two values were checked, water's binding among O on Ru and CO's barrier to burning among O on Rh (with 0.44 of a layer, against the measured 0.5), and the mean absolute error was 0.18 eV (20% of the mean size) in rev-vdW-DF2, 0.33 (37%) in r²SCAN+rVV10, 0.18 (21%) in optB88-vdW and 0.27 (30%) in RPBE. These are too few for a pass.", "A lower arrangement may exist. A fragment that is no step's reactant has seldom had such a start.", "Of 161 random states and tops on covered faces, a search twice as long from another seed found one lower by over 0.1 eV for 29 (18%), by 1.12 eV at most, and only a higher one for 25. It found one for 1 of the 2 that had none.", "In 14 random cases with no spin in the narrower cells, VASP's r²SCAN+rVV10 gave the saddles' heights over their two ends within 0.008 eV of this program's on average (1.0% of their mean size), and 0.04 eV at worst."], "outcome": "The top is a saddle that was converged on DFT's forces, with a negative curvature along its mode. DFT relaxations from its two sides gave the structures before and after it. Those could stop at 0.05 eV/Å, so either may be a shelf and no true minimum.", "top_above_the_reactants_eV": {"covered": {"r²SCAN+rVV10": 1.52, "optB88-vdW": 1.61, "RPBE": 2.58}}, "top_above_the_free_molecule_eV": {"covered": {"r²SCAN+rVV10": 1.18, "optB88-vdW": 1.09, "RPBE": 3.0, "signs": "agree"}}, "rates": {"about": "By transition-state theory, at kT/h over the highest in free energy of the top and the two sides, with no tunnelling, diffusion or count of equivalent paths. Where two fragments meet, a constant is per site, and is to be multiplied by both coverages. The adsorbate's atoms vibrate harmonically on a rigid slab, with imaginary modes and those under 50 cm⁻¹ raised to that, which understates the entropy of what is loosely bound. They leave out the layer's own vibrations and the entropy of its arrangements. The products apart have no energy here, so no rise to them is counted.", "°C": [200, 300, 400], "forward": {"rev-vdW-DF2_zero_point_change_to_the_top_eV": -0.05, "rev-vdW-DF2_prefactor_over_the_top_at_300_°C_per_s": "1.3e+11", "log10_rate_constant_per_s": {"rev-vdW-DF2": [-3.2, -0.7, 1.0], "r²SCAN+rVV10": [-4.6, -1.9, 0.0], "optB88-vdW": [-5.5, -2.6, -0.6], "RPBE": [-15.9, -11.2, -7.9], "range": [12.7, 10.5, 8.9], "range_without_RPBE": [2.3, 1.9, 1.6]}}, "from_the_gas": {"about": "Of an ideal gas that is trapped at every collision, and then either leaves or takes this step, on 15 sites a nm². It assumes a free way to where the path begins, which may be a ready hole in the layer, so the real chance may be orders of magnitude lower.", "collisions_per_site_and_s_at_10_Pa": [6900.0, 6300.0, 5800.0], "log10_chance_per_collision_if_the_way_in_is_free": {"rev-vdW-DF2": [-15.7, -13.7, -12.3], "r²SCAN+rVV10": [-17.5, -15.2, -13.5], "optB88-vdW": [-16.6, -14.4, -12.9], "RPBE": [-36.9, -31.2, -27.1], "range": [21.2, 17.5, 14.8], "range_without_RPBE": [1.8, 1.5, 1.2]}}}, "in_rev-vdW-DF2": {"apart": {"SiHCl3*": "it lies clear of the slab", "H*": "H to 1 Si"}, "along_the_path": {"before": {"eV_against_the_top_on_the_structures_mesh": -0.89, "parting_Si2–H3_Å": 1.48, "bonded": "it lies clear of the slab"}, "top": {"eV_against_the_top_on_the_structures_mesh": 0.0, "parting_Si2–H3_Å": 1.6, "bonded": "Si to 1 Ti; H to 1 Ti"}, "after": {"eV_against_the_top_on_the_structures_mesh": -0.29, "parting_Si2–H3_Å": 2.39, "bonded": "Si to 1 Si and 1 Ti; H to 1 Si and 1 Ti; Cl to 1 Si"}}, "at_the_top": {"bonds_to_the_slab_Å": {"Si2–Ti(s)": [3.0], "H3–Ti(s)": [1.95]}, "own_bonds_Å": {"Cl1–Si2": 2.08, "Si2–H3": 1.6, "Si2–Cl4": 2.07, "Si2–Cl5": 2.06}, "bader_charge_e": -0.32, "bader_charges_e": {"Cl1": -0.73, "Si2": 2.52, "H3": -0.61, "Cl4": -0.76, "Cl5": -0.74}, "work_function_eV": {"the_layer_alone": 4.99, "with_it": 5.06}, "wavenumbers_cm-1": "103i 60 80 96 101 115 166 190 216 404 481 533 544 1063 1424", "to_the_nearest_spectators_Å": ["Cl4–I(l) 3.40", "Cl5–I(l) 3.41", "Cl4–I(l) 3.43"], "structure_Å": "Cl1 0.00 0.00 3.11; Si2 -1.00 -1.16 1.71; H3 0.16 -1.42 0.65; Cl4 -2.84 -0.21 1.82; Cl5 -1.31 -2.97 2.65; Ti(s) -0.37 -1.19 -1.22; I(l) -5.57 -2.18 1.41; I(l) 0.32 -5.97 2.57; I(l) -5.02 2.42 1.49"}}, "notes": ["The clean face's top is no saddle.", "Where a top lies below the reactants or the products, the barrier is only the rise to the higher of those.", "In RPBE the reactant lies above the free molecule at this structure, so barriers and rates from that state mean little there."], "doubts": ["Some of these results are doubtful; see the notes after them."], "notes_on_the_results": {"doubts": ["SiHCl3* on the clean face has a pose 0.34 eV lower in rev-vdW-DF2 that counts as broken, though its Si–H distance is only 2.05 Å, so its energy depends on where a bond is taken to end.", "In rev-vdW-DF2 3 of 5 starts of SiHCl3* on the clean face didn't stay as they were. The lowest of those became SiCl3* + H*, 0.34 eV below the given state, which may be short-lived.", "H*, with the layer, moves an atom of the slab by about 1.15 Å, so it doesn't simply lie on the face as that was cut.", "The top, with the layer, moves an atom of the slab by about 0.84 Å, so it doesn't simply lie on the face as that was cut."]}, "run_times": ["a search for a fragment's layers with the learned potential PET-MAD (90 atoms): 1,979 s on 16 vCPUs (AMD EPYC).", "anneals by molecular dynamics, and relaxations with a learned potential, and not DFT (80 atoms): 102 s on one shared H100.", "relaxations with a learned potential, and not DFT (80 atoms): 1 s on one shared H100.", "rev-vdW-DF2 relaxation of a slab in our DFT code, 5 runs (80 atoms): 59 to 133 s each on 16 vCPUs (AMD EPYC, Intel Xeon).", "rev-vdW-DF2 single point on a slab in our DFT code, with a search for lower electronic states, 4 runs (80 to 85 atoms): 37 to 368 s each on 16 vCPUs (AMD EPYC).", "a search for a fragment's poses with the learned potential PET-MAD (77 atoms): 491 s on 16 vCPUs (AMD EPYC).", "a search for a step's saddles with the learned potential PET-MAD, 2 runs (77 to 85 atoms): 1,302 to 2,147 s each on 16 vCPUs (AMD EPYC).", "a search for a fragment's poses among spectators with the learned potential PET-MAD (85 atoms): 557 s on 16 vCPUs (AMD EPYC).", "rev-vdW-DF2 search for a saddle and its ends in our DFT code, with the learned potential PET-MAD choosing the steps (85 atoms): 972 s on 16 vCPUs (AMD EPYC).", "r²SCAN+rVV10 single point on a slab in our DFT code, with a search for lower electronic states, 2 runs (80 to 85 atoms): 111 to 123 s each on 16 vCPUs (AMD EPYC).", "optB88-vdW single point on a slab in our DFT code, with a search for lower electronic states, 2 runs (80 to 85 atoms): 45 to 50 s each on 16 vCPUs (AMD EPYC).", "RPBE single point on a slab in our DFT code, with a search for lower electronic states, 2 runs (80 to 85 atoms): 40 to 56 s each on 16 vCPUs (AMD EPYC, Intel Xeon).", "rev-vdW-DF2 force constants of an adsorbate by finite differences in our DFT code (85 atoms): 617 s on 16 vCPUs (AMD EPYC)."]}